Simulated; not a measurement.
{"fragment": "Ru(acac)2", "formula": "RuC10H14O4", "abbreviations": {"acac": "acetylacetonate, C5H7O2"}, "face": "Ru(0001)", "about": "Part of a network of reactions for the thermal atomic layer deposition of Ru on itself. The slab was cut from the crystal at rev-vdW-DF2's lattice (a = 2.711, c = 4.276 Å), and is 6.4 Å thick, with its lowest 50% of atoms held. In rev-vdW-DF2's tests of this slab with Cl, CO and an adatom, a finer k-mesh than the energies' moved an energy of adsorption by up to 0.01 eV (0.5%), a wider cell (where the site was the same) by 0.01 eV (0.6%), and more held layers by 0.07 eV (3.3%), where the percentages are of those energies' mean size.", "method": "Plane-wave PAW DFT. rev-vdW-DF2 made the structures and vibrations, from starts that learned potentials proposed, and r²SCAN+rVV10, optB88-vdW and RPBE are single points on those structures. optB88-vdW is close kin to rev-vdW-DF2, so their agreement shows little, and RPBE has no dispersion, so it binds large fragments too weakly. A star marks what is adsorbed. Each fragment is alone in its cell on a clean face, where a film that grows is crowded and rough. Energies are electronic, with no zero-point energy unless they say so. The slab is Ru100, with its lowest 50 atoms held, in a cell of 1.59 nm² by 25 Å, with a dipole correction. Its k-mesh is 2×2 shifted for structures and 3×3 shifted for energies, which are extrapolated from a Gaussian smearing of 0.2 eV. Each energy had a search for lower electronic states. rev-vdW-DF2's also tested for a magnet, and the other methods have spin only where it found one. Free molecules and solids were relaxed in rev-vdW-DF2 too, in cells and meshes of their own, and each method has one cutoff for them and the slab. Atoms count as bonded within 1.22 times the sum of their covalent radii plus 0.1 Å, and hollows of different stacking aren't told apart. Wavenumbers are with the slab held still, so by the reduced mass the stretch of a bond to one of its atoms is too low, by up to about half where that atom is much the lighter.", "search": "The learned potential PET-MAD relaxed 64 starts, which were made by docking it at random sites. It then tried 32 changes to the lowest. Another learned potential relaxed 96 more starts. DFT relaxed 4 of the proposed structures.", "known_errors": ["Against 9 binding energies of H, O and small molecules on Ru, Rh and Ir, derived from measurements, the mean absolute error was 0.33 eV (29% of the mean size) in rev-vdW-DF2, 0.49 (43%) in r²SCAN+rVV10, 0.33 (29%) in optB88-vdW and 0.29 (25%) in RPBE. In rev-vdW-DF2, all of them were too strong. RPBE's error is mostly that of NH₃ and two alkanes, which it binds too weakly or not at all. In rev-vdW-DF2, 7 differences between them of over 0.2 eV (0.61 on average) were 25% off, and 100% had the right sign. So rev-vdW-DF2 missed our pass mark (0.2 eV and 25%, with differences under 50% off and 85% right in sign). Trends between faces are barely tested. No measured case had a halogen, a precursor or a large ligand, or was on Mo or a compound.", "In all 26 whole reactions that were checked against tabulated enthalpies (of metal halides, carbonyls and RuO₄), all four methods put the way from the gaseous precursor to the film too far uphill, by a mean 1.6 to 1.9 eV a molecule (47% to 57% of the mean size). Their spread doesn't show this error, and how it's shared among the steps is unknown.", "A random 75 early fragments were searched again, about three times as hard and from another seed. In rev-vdW-DF2 that found a state over 0.1 eV lower (3% of a mean formation energy) in 6 of them, by at most 0.8 eV. The larger ones among them had had about 50 to 65 starts on PET-MAD, where later ones have 112."], "first_starts_that_became_something_else_on_PET-MAD": {"RuH(CH3C(O)CC(CH3)O)(acac)*": 1}, "formation_energy_eV": {"reaction": "Ru(solid) + 10 CH4(g) + 4 H2O(g) → Ru(acac)2* + 17 H2(g)", "rev-vdW-DF2": 8.45, "r²SCAN+rVV10": 9.16, "optB88-vdW": 8.21, "RPBE": 14.07, "range": "5.86 eV, 59% of their mean size (0.95 eV without RPBE)", "signs": "agree"}, "in_rev-vdW-DF2": {"bonded": "Ru to 3 Ru; C to 1 Ru (×6); O to 1 Ru (×4)", "bonds_to_the_slab_Å": {"Ru1–Ru(s)": [2.51, 2.53, 2.89], "C6–Ru(s)": [2.19], "O7–Ru(s)": [2.15], "C8–Ru(s)": [2.31], "C10–Ru(s)": [2.31], "O15–Ru(s)": [2.23], "C20–Ru(s)": [2.22], "O21–Ru(s)": [2.07], "C22–Ru(s)": [2.24], "C24–Ru(s)": [2.29], "O29–Ru(s)": [2.17]}, "own_bonds_Å": {"C2–C6": 1.52, "Ru1–O7": 2.08, "C6–O7": 1.43, "C6–C8": 1.47, "C8–C10": 1.43, "C10–C11": 1.51, "Ru1–O15": 2.06, "C10–O15": 1.38, "C16–C20": 1.52, "Ru1–O21": 2.04, "C20–O21": 1.42, "C20–C22": 1.47, "C22–C24": 1.43, "C24–C25": 1.51, "Ru1–O29": 2.03, "C24–O29": 1.38}, "bader_charge_e": -1.4, "bader_charges_e": {"Ru1": 0.92, "C2": 0.03, "C6": 0.34, "O7": -0.99, "C8": -0.12, "C10": 0.45, "C11": 0.03, "O15": -1.03, "C16": 0.03, "C20": 0.35, "O21": -0.97, "C22": -0.12, "C24": 0.44, "C25": 0.03, "O29": -1.02}, "work_function_eV": {"clean": 5.29, "with_it": 4.28}, "d_band_centre_of_the_bonded_atoms_when_clean_eV": -1.46, "largest_move_of_a_slab_atom_Å": 0.14, "wavenumbers_cm-1": "60 89 98 126 146 151 164 173 186 206 222 233 242 244 248 250 259 267 270 279 290 308 320 347 371 381 399 424 440 470 480 531 546 557 582 650 653 769 781 805 812 851 853 923 928 990 993 994 998 999 1002 1038 1040 1129 1131 1176 1178 1249 1256 1340 1342 1347 1352 1383 1392 1397 1400 1411 1412 1422 1422 1426 1428 2833 2877 2893 2896 2926 2936 2979 2989 3015 3018 3022 3023 3027 3041", "poses_and_their_eV_above_it_on_the_structures_mesh": [["Ru to 3 Ru; C to 1 Ru (×6); O to 1 Ru (×4)", 0.0], ["Ru to 3 Ru; C to 1 Ru (×5); O to 1 Ru (×3)", 0.07], ["Ru to 3 Ru; O to 1 Ru (×3); C to 1 Ru (×4)", 0.17], ["Ru to 3 Ru; C to 1 Ru (×4); O to 1 Ru (×3)", 0.19]], "structure_Å": "Ru1 0.00 0.00 2.02; C2 -2.38 3.32 3.11; H3 -2.41 4.42 3.18; H4 -3.39 2.97 2.85; H5 -2.10 2.90 4.09; C6 -1.38 2.88 2.05; O7 -1.47 1.47 1.85; C8 -0.02 3.42 2.19; H9 -0.02 4.42 2.63; C10 1.26 2.79 2.21; C11 2.38 3.46 2.98; H12 2.28 4.56 2.96; H13 3.36 3.19 2.55; H14 2.36 3.11 4.02; O15 1.48 1.43 2.12; C16 2.58 -3.15 3.17; H17 3.56 -2.70 2.97; H18 2.23 -2.80 4.17; H19 2.69 -4.24 3.20; C20 1.58 -2.74 2.11; O21 1.55 -1.33 1.98; C22 0.26 -3.38 2.20; H23 0.30 -4.39 2.61; C24 -1.06 -2.82 2.21; C25 -2.17 -3.59 2.90; H26 -1.99 -4.68 2.87; H27 -3.16 -3.38 2.45; H28 -2.23 -3.26 3.96; O29 -1.39 -1.48 2.17; Ru(s) -1.82 -1.10 0.07; Ru(s) 1.03 -1.06 -0.01; Ru(s) -0.54 1.31 -0.08; Ru(s) -1.80 3.65 0.05; Ru(s) 0.92 3.63 0.09; Ru(s) 2.25 1.30 0.03; Ru(s) 2.23 -3.39 0.08; Ru(s) -0.50 -3.47 0.09"}, "run_times": ["a search for a fragment's poses with the learned potential PET-MAD (129 atoms): 462 s on 16 vCPUs (AMD EPYC).", "relaxations with a learned potential, and not DFT (129 atoms): 26 s on one shared H100.", "rev-vdW-DF2 relaxation of a slab, 5 runs (100 to 129 atoms): 82 to 475 s each on 16 vCPUs (AMD EPYC).", "rev-vdW-DF2 single point on a slab, with a search for lower electronic states, 4 runs (100 to 129 atoms): 47 to 853 s each on 16 vCPUs (AMD EPYC).", "r²SCAN+rVV10 single point on a slab, with a search for lower electronic states, 2 runs (100 to 129 atoms): 266 to 432 s each on 16 vCPUs (AMD EPYC).", "optB88-vdW single point on a slab, with a search for lower electronic states, 2 runs (100 to 129 atoms): 78 to 140 s each on 16 vCPUs (AMD EPYC).", "RPBE single point on a slab, with a search for lower electronic states, 2 runs (100 to 129 atoms): 54 to 81 s each on 16 vCPUs (AMD EPYC).", "rev-vdW-DF2 force constants of an adsorbate by finite differences in the DFT code, 5 runs (129 atoms): 981 to 1,343 s each on 16 vCPUs (AMD EPYC)."]}